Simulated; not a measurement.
{"formula": "SrIr2Al2", "space_group": "I4/mmm", "property": "orbital make-up of the electronic states", "method": {"name": "r²SCAN, with Löwdin's projections of the states", "program": "our DFT code", "known_error": "In our tests on 61 crystals, our DFT code and VASP agreed within 0.05 eV on a centre and 1 point on a share nine times in ten, but another choice of orbitals often changes a share by 10 to 60% of itself, and typically moves a centre by 0.1 eV, or by 0.3 for an early metal's d and 0.7 for a metal's p."}, "notes": ["Our DFT code projects the states on free atoms' orbitals, made orthogonal by Löwdin's method, and our own script averages over energy, so counts and shares are approximate.", "A shell's centre is the mean energy of the middle 80% of its filled states, over all its element's atoms, and its marks are the means around their 10% and 90% points. Its count includes its share of the bonds, so a formally empty shell has one too.", "Energies are from the Fermi level, and states are counted down to −12 eV, or −17 for Al 3p. A shell may have gaps between its marks, so its centre is a mean and needn't be a level. Weight in a distant band can pull a mark far out, and the centre too.", "Densities of states are of both spins, and are converged to about 5%, except beside narrow peaks and in dips. Those at the Fermi level are averaged over about 0.1 eV, so beside a steep edge they take in its tail.", "The rest of the states lies in shells that aren't named, such as most elements' outer s, or in no orbital, as between the atoms. Most metals' empty p shells aren't projected on, so their neighbours' counts and shares take in part of that weight.", "The empty d shell of Sr is projected on for the shares, and not for the counts.", "The d shell of Sr is wide enough to take in part of the neighbours' states, so its weight at the Fermi level can be too high.", "These states are calculated without spin–orbit coupling, which would split Ir 5d."], "structure": {"cell": {"a": 4.186, "c": 10.863}, "sites": [["Sr", "2a", 0, 0, 0], ["Ir", "4e", 0, 0, 0.3817], ["Al", "4d", 0, 0.5, 0.25]], "relaxed_in": "r²SCAN", "starting_structure": "a calculated one from the Alexandria database"}, "values": {"filled_shells": {"Ir 5d": {"electrons_per_atom": 8.4, "centre_eV": -2.83, "lower_mark_eV": -4.4, "upper_mark_eV": -1.3}, "Al 3p": {"electrons_per_atom": 2.1, "centre_eV": -3.8, "lower_mark_eV": -6.9, "upper_mark_eV": -1.0}}, "states_at_the_fermi_level_per_eV_per_atom": 0.43, "mean_states_per_eV_per_atom_in_ranges_from_the_fermi_level": {"−1.5 to 0 eV": 0.38, "−0.3 to 0 eV": 0.34, "0 to 0.3 eV": 0.59, "0 to 1.5 eV": 0.5}, "shares_at_the_fermi_level_percent": {"Ir 5d": 42, "Al 3p": 27, "Sr 4d": 13, "the rest": 18}, "states_at_the_fermi_level_per_eV_per_atom_of_its_element": {"Sr 4d": 0.28, "Ir 5d": 0.46, "Al 3p": 0.29}}, "ground_state": {"method": "r²SCAN", "program": "our DFT code", "energy_above_hull_meV_per_atom": 82, "magnetic_order": "none"}, "notes_on_the_results": {"notes": ["Within 1.5 eV of the Fermi level the density of states, per eV and atom and averaged over about 0.1 eV, is highest (0.93) at the lower end of that range. Within 1.5 eV of the Fermi level it is lowest (0.18) at −1.15 eV."]}, "run_times": {"this_property": ["Our DFT code, r²SCAN single point with density of states, 2 runs (5 atoms, 9×9×9 k-mesh, 17×17×17 k-mesh for the density of states): 16 s each on 4 vCPUs (AMD EPYC).", "Of these, the runs added for the analysis of the shells (methods run: r²SCAN) used 64 vCPU-seconds.", "Of these, the runs added for the analysis of the Fermi level (methods run: r²SCAN) used 64 vCPU-seconds.", "A calculation may also rest on runs that weren't added for it."]}}